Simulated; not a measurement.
{"formula": "ErS2", "space_group": "P4/nmm", "property": "Seebeck coefficient against doping and temperature", "of": {"carriers": "electrons"}, "method": {"name": "Boltzmann equation at a constant relaxation time, on HSE06's bands without spin–orbit coupling, as our own script fitted them to its levels and r²SCAN's", "program": "Our DFT code and BoltzTraP2 26.3.1", "known_error": "In our tests on five undoped semimetals at 300 K, it had the wrong sign in two, and missed the measured coefficients by 8 to 79 μV/K, while it gave another, Fe₂VAl, a false gap of about 1 eV. In later tests with our DFT code on ScAs and WSi₂, whose bands overlap by over 1 eV, it had the right signs, and missed their small coefficients by up to 7 μV/K. Our only test on a doped crystal whose bands overlap by over 0.1 eV in r²SCAN was Cu₃SbSe₄, which is really a semiconductor, and there it missed measured coefficients by up to 370 μV/K. Those tests were with spin–orbit coupling."}, "notes": ["Each mass is that of one parabolic band with as many electrons and the same conductivity or Seebeck coefficient. Those are of the electrons alone, and count the undoped crystal's own among them.", "The values without an axis are for grains of all orientations side by side.", "While one sign of carrier conducts, the coefficient depends on how the relaxation time changes with energy, and not on its length. The second set of values has scattering in proportion to the density of states, which in doped crystals missed measurements by more, nearly always falling short, and sometimes had the wrong sign. Among undoped semimetals it had the measured sign in CoSi, NbP, NbAs, TaAs and ScAs, but on r²SCAN's bands not in Fe₂VAl.", "Doping only moves the Fermi level in the static crystal's bands, which is crude at 10²¹ per cm³. Phonon drag and polarons are left out, and whether the crystal can be so doped or so heated isn't calculated.", "The remaining notes are on the crystal's structure and ground state.", "A real form can lie above another if it is made at high pressure or temperature. DFT can also misrank two forms, as r²SCAN puts rutile above anatase, and hcp Co above bcc.", "Er is calculated as trivalent, with its 4f electrons held in the core, so their moment and levels are left out. Its PAW file is pslibrary's, regenerated with an added f projector that was set by agreement with VASP."], "caution": "Some of these results are doubtful; see the notes after them.", "values": {"seebeck_coefficient_microvolt_per_K": null}, "structure": {"origin_choice": 2, "cell": {"a": 3.825, "c": 7.849}, "sites": [["Er", "2c", 0.25, 0.25, 0.2733], ["S", "2a", 0.75, 0.25, 0], ["S", "2c", 0.25, 0.25, 0.6317]], "relaxed_in": "r²SCAN", "starting_structure": "a calculated one from the Materials Project"}, "ground_state": {"method": "r²SCAN", "program": "our DFT code", "energy_above_hull_meV_per_atom": 94, "magnetic_order_without_4f_moments": "none"}, "notes_on_the_results": {"notes": ["The fit to HSE06's levels misses by more than our check allows. The interpolation misses further points by about 62 meV, which is more than our check allows. So the figures are only a guide, and aren't counted as this crystal's values.", "The bands are r²SCAN's, corrected by a fit to HSE06's own levels at 65 k-points. Near the edges the fit misses a point that is left out of it by about 67 meV, on average.", "The bands have an overlap of 5.51 eV, against an overlap of 4.77 eV in r²SCAN. A narrow gap or an overlap can change much with the method, and these results with it. The 4f electrons of Er are held in the core. That leaves out their moments, which would scatter the carriers, and their levels, which may lie in the gap and trap them.", "Within 0.3 eV of their bottom, the conduction bands have minima at X (2 valleys). Valleys with a barrier of under 15 meV between them count as one.", "These bands leave out spin–orbit coupling, which our DFT code can't give with the PAW files that we made to hold 4f in the core. It would change the coefficient wherever it splits or moves a band's edge. In VASP's r²SCAN, the bands have an overlap of 4.78 eV with it, and an overlap of 4.76 eV without.", "BoltzTraP2 interpolated the bands from 796 k-points that symmetry leaves distinct, and misses further points in and around the overlap by about 62 meV.", "If the real crystal has a gap, even HSE06 may leave it too narrow or closed, since the structure was relaxed without one, which can move the bonds that set it.", "The undoped crystal's own electrons and holes change the coefficient by 10 μV/K or more up to 10¹⁹ per cm³ at 300 K, up to 10²⁰ at 600 K and up to 10²⁰ at 900 K, and the second set's often at heavier doping and lower temperature too. Those values hang on the overlap, and on giving electrons and holes the same relaxation time.", "The undoped values hang on the overlap, and the coefficient above all on the assumption that electrons and holes have the same relaxation time.", "The highest power factor is sought among the dopings of 10¹⁷ to 10²¹ per cm³ that give the coefficient the carriers' own sign, and leave the Fermi level within 0.5 eV of the overlap. At 600 and 900 K it is still rising at one of those limits. At 300, 600 and 900 K its coefficient is under 100 μV/K in size, so the carriers' own conduction of heat would leave a poor thermoelectric.", "The remaining notes are on the crystal's structure and ground state.", "Another structure of this formula, one from OQMD in space group C2/m, lies 86 meV per atom below the crystal."]}, "run_times": {"this_property": ["Our DFT code, r²SCAN single point with band energies, 7 runs (6 atoms, 432 k-points): from 5 s (bands at 15 k-points) to 13 s (bands at 258 k-points) on 4 vCPUs (AMD EPYC), summing to 56 s.", "Gaussian-process model of a hybrid's correction to the bands, 4 runs: 1 to 2 s each on 4 vCPUs (AMD EPYC), summing to 6 s.", "Our DFT code, HSE06 single point with band energies, 3 runs (6 atoms, 64 k-points, light settings): from 10 s (bands at 2 k-points) to 94 s (bands at 28 k-points) on 16 vCPUs, summing to 3.1 min.", "BoltzTraP2, band interpolation and Boltzmann transport (6 atoms, 18 bands, 796 irreducible k-points): 39 s on 4 vCPUs (AMD EPYC).", "BoltzTraP2, band interpolation and search for valleys (6 atoms, 18 bands, 796 irreducible k-points): 31 s on 4 vCPUs (AMD EPYC).", "Together these used 58 vCPU-minutes."]}}